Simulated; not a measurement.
{"step": "CH3N(C)CH2CN(CH2)CH3* + O* → CH3N(C)CH2CN(CH)CH3* + OH*", "face": "Ni(111)", "about": "Part of a network of reactions for the thermal atomic layer deposition of Ni on itself. The slab was cut from the crystal at rev-vdW-DF2's lattice (a = 3.497 Å), and is 6.1 Å thick, with its lowest 50% of atoms held. It's a magnet in rev-vdW-DF2, with up to 0.7 μB on an atom, and the learned potentials that proposed its structures take no spin. In rev-vdW-DF2's tests of this slab with Cl, CO and an adatom, a finer k-mesh than the energies' moved an energy of adsorption by up to 0.01 eV (0.8%), a wider cell (where the site was the same) by 0.007 eV (0.4%), and more held layers by 0.01 eV (0.6%), where the percentages are of those energies' mean size. r²SCAN+rVV10 makes the clean slab a stronger magnet than rev-vdW-DF2 does (0.81 μB an atom against 0.65), and can stand apart on it: counted from CH₄ and H₂, it puts a C atom 0.48 eV higher, against at most 0.13 on the pure metals without spin.", "method": "Plane-wave PAW DFT in our DFT code. rev-vdW-DF2 made the structures and vibrations, from starts that learned potentials proposed, and r²SCAN+rVV10, optB88-vdW and RPBE are single points on those structures. optB88-vdW is close kin to rev-vdW-DF2, so their agreement shows little, and RPBE has no dispersion, so it binds large fragments too weakly. A star marks what is adsorbed. Each fragment is alone in its cell on a clean face, where a film that grows is crowded and rough. Energies are electronic, with no zero-point energy unless they say so. The slab is Ni64, with its lowest 32 atoms held, in a cell of 0.85 nm² by 22.5 Å, with a dipole correction. Its k-mesh is 2×2 shifted for structures and 3×3 shifted for energies, which are extrapolated from a Gaussian smearing of 0.2 eV. Each energy had a search for lower electronic states. rev-vdW-DF2's also tested for a magnet, and the other methods have spin only where it found one. Wavenumbers are with the slab held still, so by the reduced mass the stretch of a bond to one of its atoms is too low, by up to about half where that atom is much the lighter. Reactants and products are each at their lowest found, and apart, from runs that aren't among those timed here. Atoms count as bonded within 1.22 times the sum of their covalent radii plus 0.1 Å, and hollows of different stacking aren't told apart.", "search": "The learned potential PET-MAD began 18 scans and 40 guesses with the bonds half made, and refined the lowest, which it also tried at 24 other places. Another learned potential climbed from 32 copies of the lowest tops. DFT tried 3 of the lowest paths, and a lower one may exist. Moves between sites and conformers are taken to be faster than the step. One calculator jumped between all these structures, which is the likely cause of any warning on its trajectory's energy.", "known_errors": ["Against 15 barriers of small molecules on Ru, Rh, Ir and NiAl, derived from measurements (three are those of functionals that match molecular beams, one of them RPBE), the mean absolute error was 0.41 eV (46% of the mean size) in rev-vdW-DF2, 0.50 (55%) in r²SCAN+rVV10, 0.35 (39%) in optB88-vdW and 0.16 (18%) in RPBE. On average rev-vdW-DF2 put the 7 from the gas 0.56 eV (77%) too low, the 5 splittings on the surface 0.29 eV (31%) too low and the 3 recombinations 0.28 eV (22%) too high. In rev-vdW-DF2, 29 differences between them of over 0.2 eV (0.87 on average) were 58% off, and 86% had the right sign. So rev-vdW-DF2 missed our pass mark (0.2 eV and 25%, with differences under 50% off and 85% right in sign). RPBE met it. Trends between faces are barely tested. No measured case had a halogen, a precursor or a large ligand, or was on Mo or a silicide.", "A random 162 steps were searched again on PET-MAD alone, about three times as hard and from another seed. In rev-vdW-DF2 its top was over 0.1 eV lower (about 14% of a typical barrier) in 24, and that much higher in 11. Only 10 of the lower ones were converged saddles that lead to the products, and those were at most 0.5 eV lower.", "As a test of the program alone, VASP made r²SCAN+rVV10 single points on the same structures for 1099 steps of smaller fragments without spin. Its barriers differed from our DFT code's by a mean 0.004 eV (0.6% of their mean size), and by at most 0.03."], "outcome": "The top is a saddle that was converged on DFT's forces, with a negative curvature along its mode. DFT relaxations from its two sides gave the structures before and after it. Those could stop at 0.05 eV/Å, so either may be a shelf and no true minimum.", "top_above_the_reactants_eV": {"rev-vdW-DF2": 1.28, "r²SCAN+rVV10": 1.11, "optB88-vdW": 1.37, "RPBE": 1.34, "range": "0.26 eV, 20% of their mean size (0.26 eV without RPBE)"}, "reaction_energy_eV": {"rev-vdW-DF2": 0.16, "r²SCAN+rVV10": -0.02, "optB88-vdW": 0.23, "RPBE": 0.21, "range": "0.25 eV, 161% of their mean size (0.25 eV without RPBE)", "signs": "too near zero to tell"}, "rates": {"about": "By transition-state theory, at kT/h over the highest in free energy of the top and the two sides, with no tunnelling, diffusion or count of equivalent paths. Where two fragments meet, a constant is per site, and is to be multiplied by both coverages. The adsorbate's atoms vibrate harmonically on a rigid slab, with imaginary modes and those under 50 cm⁻¹ raised to that, which understates the entropy of what is loosely bound.", "°C": [200, 300, 400], "forward": {"rev-vdW-DF2_zero_point_change_to_the_top_eV": -0.17, "rev-vdW-DF2_prefactor_over_the_top_at_300_°C_per_s": "2.5e+13", "log10_rate_constant_per_s": {"rev-vdW-DF2": [1.5, 3.7, 5.2], "r²SCAN+rVV10": [3.3, 5.1, 6.4], "optB88-vdW": [0.6, 2.9, 4.5], "RPBE": [0.9, 3.1, 4.7], "range": [2.7, 2.2, 1.9], "range_without_RPBE": [2.7, 2.2, 1.9]}}, "backward": {"rev-vdW-DF2_zero_point_change_to_the_top_eV": -0.11, "rev-vdW-DF2_prefactor_over_the_top_at_300_°C_per_s": "3.5e+12", "log10_rate_constant_per_s": {"rev-vdW-DF2": [1.9, 3.7, 5.0], "r²SCAN+rVV10": [1.7, 3.6, 4.9], "optB88-vdW": [1.6, 3.5, 4.9], "RPBE": [1.7, 3.6, 4.9], "range": [0.3, 0.2, 0.1], "range_without_RPBE": [0.3, 0.2, 0.1]}}}, "in_rev-vdW-DF2": {"apart": {"CH3N(C)CH2CN(CH2)CH3*": "C to 3 Ni; C to 2 Ni; N to 1 Ni; C to 1 Ni", "O*": "O to 3 Ni", "CH3N(C)CH2CN(CH)CH3*": "C to 3 Ni (×2); C to 2 Ni; N to 1 Ni", "OH*": "O to 3 Ni"}, "along_the_path": {"before": {"eV_against_the_top_on_the_structures_mesh": -1.1, "parting_C12–H14_Å": 1.1, "forming_H14–O19_Å": 2.7, "bonded": "C to 3 Ni; C to 2 Ni; N to 1 Ni; C to 1 Ni; O to 3 Ni"}, "top": {"eV_against_the_top_on_the_structures_mesh": 0.0, "parting_C12–H14_Å": 1.42, "forming_H14–O19_Å": 1.31, "bonded": "C to 3 Ni (×2); C to 2 Ni; N to 1 Ni; H to 1 Ni; O to 3 Ni"}, "after": {"eV_against_the_top_on_the_structures_mesh": -0.82, "parting_C12–H14_Å": 2.59, "forming_H14–O19_Å": 0.98, "bonded": "C to 3 Ni; C to 2 Ni (×2); O to 2 Ni"}}, "at_the_top": {"bonds_to_the_slab_Å": {"C1–Ni(s)": [1.85, 1.86, 1.87], "C10–Ni(s)": [1.92, 2.06], "N11–Ni(s)": [2.16], "C12–Ni(s)": [1.99, 2.06, 2.31], "H14–Ni(s)": [1.76], "O19–Ni(s)": [1.87, 1.88, 2.18]}, "own_bonds_Å": {"C1–N2": 1.36, "N2–C3": 1.46, "N2–C7": 1.48, "C7–C10": 1.54, "C10–N11": 1.42, "N11–C12": 1.42, "N11–C15": 1.48}, "bader_charge_e": -1.39, "bader_charges_e": {"C1": 0.06, "N2": -1.05, "C3": 0.33, "C7": 0.31, "C10": 0.1, "N11": -1.04, "C12": -0.07, "C15": 0.29, "O19": -0.94}, "work_function_eV": {"clean": 5.33, "with_it": 3.61}, "d_band_centre_of_the_bonded_atoms_when_clean_eV": -1.46, "moment_of_the_cell_μB": {"clean": 41.45, "with_it": 38.84}, "largest_move_of_a_slab_atom_Å": 0.15, "wavenumbers_cm-1": "1591i 70 79 119 158 169 183 202 252 261 272 294 317 351 377 382 420 428 449 468 570 612 673 680 768 867 932 974 1019 1043 1071 1083 1094 1141 1161 1198 1214 1218 1291 1350 1381 1392 1402 1420 1427 1434 1440 1460 2838 2842 2894 2933 2940 2981 3010 3037 3038", "structure_Å": "C1 0.00 0.00 1.24; N2 -0.42 0.03 2.53; C3 0.23 0.89 3.50; H4 0.08 0.50 4.52; H5 1.31 0.91 3.27; H6 -0.17 1.92 3.44; C7 -1.89 -0.14 2.67; H8 -2.36 0.86 2.51; H9 -2.12 -0.46 3.70; C10 -2.47 -1.09 1.61; N11 -2.63 -2.42 2.09; C12 -3.61 -3.30 1.55; H13 -3.55 -4.28 2.09; H14 -5.02 -3.23 1.70; C15 -1.78 -2.94 3.17; H16 -1.57 -4.00 2.97; H17 -0.82 -2.40 3.19; H18 -2.29 -2.84 4.15; O19 -6.21 -3.67 1.38; Ni(s) -1.18 -0.76 0.04; Ni(s) 1.34 -0.70 0.14; Ni(s) 0.13 1.44 0.05; Ni(s) -3.58 -0.62 0.12; Ni(s) -2.28 -2.93 0.02; Ni(s) -3.54 -5.03 0.02; Ni(s) -4.77 -2.78 0.01; Ni(s) -6.06 -5.03 0.10; Ni(s) -7.31 -2.81 0.12"}}, "run_times": ["a search for a fragment's poses with the learned potential PET-MAD (82 atoms): 798 s on 16 vCPUs (AMD EPYC).", "a search for a step's saddles with the learned potential PET-MAD (83 atoms): 2,030 s on 16 vCPUs (Intel Xeon).", "rev-vdW-DF2 search for a saddle and its ends in our DFT code, with the learned potential PET-MAD choosing the steps (83 atoms): 2,405 s on 16 vCPUs (Intel Xeon).", "rev-vdW-DF2 relaxation of a slab in our DFT code (64 atoms): 78 s on 16 vCPUs (AMD EPYC).", "rev-vdW-DF2 single point on a slab in our DFT code, with a search for lower electronic states, 3 runs (64 to 83 atoms): 145 to 229 s each on 16 vCPUs (AMD EPYC, Intel Xeon).", "r²SCAN+rVV10 single point on a slab in our DFT code, with a search for lower electronic states, 2 runs (64 to 83 atoms): 550 to 674 s each on 16 vCPUs (AMD EPYC, Intel Xeon).", "optB88-vdW single point on a slab in our DFT code, with a search for lower electronic states, 2 runs (64 to 83 atoms): 158 to 331 s each on 16 vCPUs (AMD EPYC, Intel Xeon).", "RPBE single point on a slab in our DFT code, with a search for lower electronic states, 2 runs (64 to 83 atoms): 121 to 316 s each on 16 vCPUs (Intel Xeon).", "searches for saddles and their ends with a learned potential, and not DFT (83 atoms): 11 s on one shared H100.", "rev-vdW-DF2 force constants of an adsorbate by finite differences in our DFT code, 4 runs (83 atoms): 363 to 2,240 s each on 16 vCPUs (AMD EPYC, Intel Xeon)."]}